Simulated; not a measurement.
{"formula": "Na4LiCe3S8", "space_group": "R-3m", "property": "Bader charges", "method": {"name": "r²SCAN, with Bader's analysis of the density", "program": "our DFT code", "known_error": "In our tests on over 100 crystals, our DFT code's and VASP's mean charges of an element differed by 0.01 e in the median, and by about 0.3 e at most, in perchlorates, where our DFT code's match a calculation with all the electrons."}, "notes": ["A Bader charge is not an oxidation state: in a salt it's usually smaller, and in an alloy it also counts how the atoms share the space.", "Our own script averages the atoms' charges, and gives any maximum of the density on a bond between two like atoms of a non-metal or metalloid to those atoms.", "Electrons between the atoms, as in an electride, count as an atom's unless the density has a maximum there.", "The remaining notes are on the crystal's structure and ground state.", "r²SCAN leaves the 4f electron of trivalent Ce at the Fermi level, which can make an insulator a metal. A partly filled 4f shell has several states in r²SCAN, and a calculation can end in one that is up to 0.1 eV per atom above the lowest.", "r²SCAN can give a metal moments that are too large, or that the real one lacks, and can choose the wrong order."], "caution": "The crystal's structure or ground state is in some doubt; see the notes after the results.", "structure": {"cell": {"a": 8.091, "c": 19.662}, "sites": [["Na", "3a", 0, 0, 0], ["Na", "9e", 0.5, 0, 0], ["Li", "3b", 0, 0, 0.5], ["Ce", "9d", 0.5, 0, 0.5], ["S", "6c", 0, 0, 0.2456], ["S", "18h", 0.1632, 0.8368, 0.0913]], "relaxed_in": "r²SCAN", "starting_structure": "a calculated one from the Alexandria database"}, "values": {"mean_charges_e": {"Na": 0.87, "Li": 0.92, "Ce": 1.96, "S": -1.28}, "mean_basin_volumes_Å3": {"Na": 9.5, "Li": 4.2, "Ce": 18.8, "S": 34.1}}, "ground_state": {"method": "r²SCAN", "program": "our DFT code", "energy_above_hull_meV_per_atom": 20, "magnetic_order": "ferromagnetic", "kind_of_order_is_decided_in_this_method": false}, "notes_on_the_results": {"notes": ["The remaining notes are on the crystal's structure and ground state.", "The magnetic order is undecided, since the lowest states are too close to rank with confidence.", "The ground state's Fermi level lies less than 0.1 eV above a gap of about 0.9 eV, with 1 electron between them for every 16 atoms, and less than 0.1 eV below a gap of about 0.4 eV, with 2 holes between them for every 16 atoms."]}, "run_times": {"this_property": ["Our DFT code, r²SCAN single point with Bader charges (16 atoms, 676 k-points, spin-polarised): 4.0 min on 16 vCPUs (AMD EPYC)."]}}